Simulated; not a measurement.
{"formula": "Ca7Sn6", "space_group": "Pnma", "property": "orbital make-up of the electronic states", "method": {"name": "r²SCAN, with Löwdin's projections of the states", "program": "our DFT code", "known_error": "In our tests on 61 crystals, our DFT code and VASP agreed within 0.05 eV on a centre and 1 point on a share nine times in ten, but another choice of orbitals often changes a share by 10 to 60% of itself, and typically moves a centre by 0.1 eV, or by 0.3 for an early metal's d and 0.7 for a metal's p."}, "notes": ["Our DFT code projects the states on free atoms' orbitals, made orthogonal by Löwdin's method, and our own script averages over energy, so counts and shares are approximate.", "A shell's centre is the mean energy of the middle 80% of its filled states, over all its element's atoms, and its marks are the means around their 10% and 90% points. Its count includes its share of the bonds, so a formally empty shell has one too.", "Energies are from the Fermi level, and states are counted down to −17 eV. A shell may have gaps between its marks, so its centre is a mean and needn't be a level. Weight in a distant band can pull a mark far out, and the centre too.", "Densities of states are of both spins, and are converged to about 5%, except beside narrow peaks and in dips. Those at the Fermi level are averaged over about 0.1 eV, so beside a steep edge they take in its tail.", "The rest of the states lies in shells that aren't named, such as most elements' outer s, or in no orbital, as between the atoms. Most metals' empty p shells aren't projected on, so their neighbours' counts and shares take in part of that weight.", "The empty d shell of Ca is projected on for the shares, and not for the counts.", "The d shell of Ca is wide enough to take in part of the neighbours' states, so its weight at the Fermi level can be too high.", "These states are calculated without spin–orbit coupling, which would split Sn 5p."], "structure": {"cell": {"a": 7.893, "b": 23.805, "c": 8.486}, "sites": [["Ca", "4c", 0.166, 0.25, 0.0069], ["Ca", "8d", 0.0032, 0.6639, 0.3246], ["Ca", "8d", 0.1693, 0.5209, 0.1757], ["Ca", "8d", 0.1698, 0.6478, 0.8193], ["Sn", "4c", 0.0441, 0.25, 0.3663], ["Sn", "4c", 0.293, 0.25, 0.6131], ["Sn", "8d", -0.0007, 0.058, 0.4482], ["Sn", "8d", 0.1601, 0.0989, 0.9745]], "relaxed_in": "r²SCAN", "starting_structure": "a calculated one from the Materials Project"}, "values": {"filled_shells": {"Sn 5s": {"electrons_per_atom": 1.6, "centre_eV": -6.9, "lower_mark_eV": -8.7, "upper_mark_eV": -4.0}, "Sn 5p": {"electrons_per_atom": 3.7, "centre_eV": -1.55, "lower_mark_eV": -3.9, "upper_mark_eV": -0.3}}, "states_at_the_fermi_level_per_eV_per_atom": 0.5, "mean_states_per_eV_per_atom_in_ranges_from_the_fermi_level": {"−1.5 to 0 eV": 0.73, "−0.3 to 0 eV": 0.77, "0 to 0.3 eV": 0.32, "0 to 1.5 eV": 0.35}, "shares_at_the_fermi_level_percent": {"Sn 5p": 57, "Ca 3d": 38, "Sn 5s": 1, "the rest": 4}, "states_at_the_fermi_level_per_eV_per_atom_of_its_element": {"Ca 3d": 0.35, "Sn 5s": 0.011, "Sn 5p": 0.61}}, "ground_state": {"method": "r²SCAN", "program": "our DFT code", "energy_above_hull_meV_per_atom": 11, "magnetic_order": "none"}, "notes_on_the_results": {"notes": ["Within 1.5 eV of the Fermi level the density of states, per eV and atom and averaged over about 0.1 eV, is highest (0.84) at −0.20 eV. It stays above half of that from −1.98 to +0.08 eV, which reaches beyond those 1.5 eV. Within 1.5 eV of the Fermi level it is lowest (0.084) at +0.55 eV."]}, "run_times": {"this_property": ["Our DFT code, r²SCAN single point with density of states, 2 runs (52 atoms, 75 k-points, 216-point k-mesh for the density of states): 12 to 15 min each on 16 vCPUs.", "Of these, the runs added for the analysis of the shells (methods run: r²SCAN) used 3.1 vCPU-hours.", "Of these, the runs added for the analysis of the Fermi level (methods run: r²SCAN) used 4.0 vCPU-hours.", "A calculation may also rest on runs that weren't added for it."]}}